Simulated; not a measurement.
{"formula": "MgFeTeO6", "space_group": "P312", "property": "orbital make-up of the electronic states", "method": {"name": "r²SCAN+U (U = 2.5 eV on Fe), with Löwdin's projections of the states", "program": "our DFT code", "known_error": "In our tests on eleven compounds of Cr to Ni, VASP's U, which acts on other orbitals than our DFT code's, gave the d states 1 to 9 points more of the valence edge, in one made the lowest empty state another band's, and moved the d states' centre up by up to 0.4 eV and the anion's p down by up to 0.6 in the five where those were compared, while another choice of orbitals often changes a share by 10 to 60% of itself."}, "notes": ["Our DFT code projects the states on free atoms' orbitals, made orthogonal by Löwdin's method, and our own script averages over energy, so counts and shares are approximate.", "A shell's centre is the mean energy of the middle 80% of its filled states, over all its element's atoms, and its marks are the means around their 10% and 90% points. Its count includes its share of the bonds, so a formally empty shell has one too.", "What a shell has below the lowest energy that is counted, as in the 2s bands of N, O and F, is left out, so its count can be short.", "Energies are from the valence-band top, and states are counted down to −12 eV, or −17 for Te 5s. A shell may have gaps between its marks, so its centre is a mean and needn't be a level. Weight in a distant band can pull a mark far out, and the centre too.", "The U lowers the filled states of the shell that it acts on and raises the empty ones, so these figures depend on its size.", "The shares of the highest filled and the lowest empty state are means over any states that are degenerate with them. Those within 0.3 eV can differ, since a flatter band nearby can outweigh that state.", "The rest of the states lies in shells that aren't named, such as most elements' outer s, or in no orbital, as between the atoms. Most metals' empty p shells aren't projected on, so their neighbours' counts and shares take in part of that weight.", "These states are calculated without spin–orbit coupling, which would split Te 5p.", "The remaining notes are on the crystal's structure and ground state.", "In our tests on oxides, the gap in r²SCAN with a U missed measured ones by 0.5 eV on average, and was about as often too wide as too narrow.", "r²SCAN+U can choose the wrong magnetic order, or give one to a crystal that really has none."], "caution": "The crystal's structure or ground state is in some doubt; see the notes after the results.", "values": {"filled_shells": {"Fe 3d": {"electrons_per_atom": 5.6, "centre_eV": -5.75, "lower_mark_eV": -7.2, "upper_mark_eV": -2.1}, "Te 5s": {"electrons_per_atom": 0.7, "centre_eV": -9.63, "lower_mark_eV": -9.9, "upper_mark_eV": -8.2}, "Te 5p": {"electrons_per_atom": 1.2, "centre_eV": -5.61, "lower_mark_eV": -6.9, "upper_mark_eV": -3.7}, "O 2p": {"electrons_per_atom": 5.0, "centre_eV": -2.88, "lower_mark_eV": -6.0, "upper_mark_eV": -0.8}}, "shares_within_0.3_eV_of_the_valence_band_top_percent": {"O 2p": 79, "Fe 3d": 18, "Te 5p": 1, "the rest": 3}, "shares_within_0.3_eV_of_the_conduction_band_bottom_percent": {"O 2p": 65, "Fe 3d": 29, "Te 5p": 1, "the rest": 4}, "shares_of_the_highest_filled_state_percent": {"O 2p": 79, "Fe 3d": 18, "the rest": 3}, "shares_of_the_lowest_empty_state_percent": {"O 2p": 62, "Fe 3d": 32, "Te 5p": 1, "the rest": 5}}, "structure": {"cell": {"a": 5.022, "c": 4.543}, "sites": [["Mg", "1a", 0, 0, 0], ["Fe", "1d", "1/3", "2/3", 0.5], ["Te", "1f", "2/3", "1/3", 0.5], ["O", "6l", -0.0023, 0.3539, 0.7313]], "relaxed_in": "r²SCAN+U (U = 2.5 eV on Fe)", "starting_structure": "a guess, made by putting other elements into a structure that a learned potential had relaxed, and scaling its cell"}, "ground_state": {"method": "r²SCAN+U", "program": "our DFT code", "energy_above_hull_meV_per_atom": 101, "magnetic_order": "antiferromagnetic"}, "notes_on_the_results": {"notes": ["The remaining notes are on the crystal's structure and ground state.", "In its magnetic order, a distortion strains the crystal by up to 2.6% and shifts atoms by up to 0.07 Å, which is averaged out in the structure that is given.", "The electrons with a U may settle in several states, and this is the lowest that a search found in this cell."]}, "run_times": {"this_property": ["Our DFT code, r²SCAN+U single point with density of states (18 atoms, 175 k-points, 972-point k-mesh for the density of states, spin-polarised): 94 s on 16 vCPUs (AMD EPYC)."]}}